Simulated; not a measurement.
{"formula": "Pu3Pb", "space_group": "Pm-3m", "property": "relaxed structure and formation energy", "method": {"name": "r²SCAN", "program": "dft", "known_error": "On compounds of Pa to Cm in our tests, with or without rVV10, it missed over 50 measured formation enthalpies by 0.07 to 0.08 eV per atom and 147 volumes by 2.2% on average."}, "notes": ["A learned potential took the relaxation's first steps, and DFT finished it. No distortion of lower symmetry was looked for, except any that an order of spins or orbitals brings, so the crystal may be unstable against one.", "The hull is built from a list of measured and predicted phases of these elements, in the same method. Most of those were relaxed by a learned potential and then loosely by DFT, which in a few left the potential's cell as it was.", "In our tests the cohesive energies of Th to Cm missed by up to 1 eV per atom.", "Without spin–orbit coupling, which lowers free atoms of Tl, Pb, Bi and Po, the cohesive energy is too high.", "The density takes Pu's mass number as 244.", "The formation energy is relative to distorted δ-Pu (not its usual form, antiferromagnetic in r²SCAN, unlike the real metal) and fcc Pb.", "Our list of phases has no other structure of this formula, so none was compared.", "A partly filled 5f shell has several states in r²SCAN, and a calculation can end in one that is up to 0.1 eV per atom above the lowest, with another gap and another ranking of the magnetic orders. In our tests, r²SCAN's volumes for metals with moments on plutonium ran from 6% too small to 10% too large.", "The moments on plutonium are the spins alone, without the orbital moment, which opposes the spin and is usually as large or larger. The real moments on plutonium, and their order, may be quite different, and in many such metals they vanish. With five 5f electrons plutonium's real moment is about 1 μB at most, and with six it is zero, so a larger spin here doesn't mean a larger real moment.", "Plutonium has no stable isotope, so this crystal is radioactive.", "DFT can miss strong correlation in the 5f bands of plutonium, so the real states at the Fermi level may be quite different.", "r²SCAN can give a metal moments that are too large, or that the real one lacks, and can choose the wrong order."], "caution": "Some of these results are doubtful; see the notes after them.", "values": {"formation_energy_eV_per_atom": -0.47, "energy_above_hull_meV_per_atom": 0, "cohesive_energy_eV_per_atom": 3.6, "band_gap_eV": 0.0, "states_at_fermi_level_per_eV_per_atom": null, "unenhanced_sommerfeld_coefficient_mJ_per_K2_per_mol_of_atoms": null, "density_g_per_cm3": 13.97, "volume_Å3_per_atom": 27.92, "magnetic_order": "ferromagnetic", "kind_of_order_is_decided_in_this_method": true, "net_moment_μB_per_formula_unit": 18.15, "formation_energy_with_spin_orbit_eV_per_atom": -0.41, "band_gap_with_spin_orbit_eV": 0.0, "states_at_fermi_level_with_spin_orbit_per_eV_per_atom": null, "dimensions_of_bonding": 3, "is_polar": false, "nearest_neighbours_Å": {"Pu–Pb": 3.41, "Pu–Pu": 3.41}, "neighbours": {"Pu": "8 Pu at 3.41 Å and 4 Pb at 3.41 Å [cuboctahedron]", "Pb": "12 Pu at 3.41 Å [cuboctahedron]"}, "lowest_mixture_of_other_formulas": [{"formula": "Pu5Pb3", "space_group": "I4/mcm", "share_of_atoms": 0.667, "formation_energy_eV_per_atom": -0.451, "structure_is_from": "the Materials Project"}, {"formula": "Pu", "space_group": "C2/m", "share_of_atoms": 0.333, "formation_energy_eV_per_atom": -0.025, "lies_below_the_elements_reference": true, "structure_is_from": "the Materials Project"}], "energy_above_that_mixture_meV_per_atom": -161}, "measured": ["Measured at an unlisted temperature: a = 4.737 Å (Wood et al., Journal of Nuclear Materials 32, 193, 1969; COD 1523091). The relaxed volume is 5.1% larger.", "Measured: volume 26.57 Å³/atom (diffraction)."], "structure": {"cell": {"a": 4.816}, "sites": [["Pu", "3c", 0, 0.5, 0.5], ["Pb", "1a", 0, 0, 0]], "relaxed_in": "r²SCAN", "before_relaxation": {"source": "a measured one from the Crystallography Open Database", "space_group": "Pm-3m", "cell": {"a": 4.737}, "sites": [["Pu", "3c", 0, 0.5, 0.5], ["Pb", "1a", 0, 0, 0]]}}, "notes_on_the_results": {"notes": ["The values with spin–orbit coupling rest on a further run, with no atom moved and the spins started along c. All the others leave it out. With Pa to Cm we haven't tested the coupling's effect on the formation energy against measurement, and it can differ much between functionals and between programs. The states vary steeply with energy near the Fermi level, so their average can be far from the density at that level itself.", "Its volume ends 5% larger than in the measured structure from which it began, which is beyond the usual error.", "The relaxed crystal is itself among the listed phases, and the Materials Project or the COD lists a sample in its space group.", "No value is given for the states at the Fermi level or the Sommerfeld coefficient, since the states vary too steeply with energy there for an average to describe them."]}, "run_times": {"relaxation_and_ground_state": ["r²SCAN single point, 8 runs (spin-polarised): from 9 s (4 atoms, 5×5×5 k-mesh) to 2.1 min (8 atoms, 432 k-points) on 4 vCPUs (AMD EPYC), summing to 5.1 min.", "r²SCAN single point, 2 runs (16 atoms, spin-polarised): 28 s (108 k-points, light settings) and 72 s (242 k-points) on 16 vCPUs (AMD EPYC).", "r²SCAN relaxation (4 atoms, 500 k-points, spin-polarised, 5 steps): 50 s on 4 vCPUs (AMD EPYC).", "r²SCAN relaxation, 4 runs (spin-polarised): from 37 s (4 atoms, 2,048 k-points, 4 steps) to 2.0 min (16 atoms, 108 k-points, 5 steps) on 16 vCPUs (AMD EPYC), summing to 5.4 min.", "r²SCAN single point with band energies (4 atoms, 2,048 k-points, bands at 85 k-points, spin-polarised): 60 s on 4 vCPUs (AMD EPYC).", "r²SCAN single point with density of states (4 atoms, 1,372 k-points, spin-polarised): 39 s on 4 vCPUs (AMD EPYC).", "r²SCAN+SOC single point with density of states (4 atoms, 1,372 k-points): 2.7 min on 16 vCPUs (AMD EPYC).", "Together these used 3.1 vCPU-hours."]}}